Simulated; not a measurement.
{"formula": "NiV2S4", "space_group": "C2/m", "property": "magnetic moments under pressure", "method": {"name": "r²SCAN, from cells of slightly less and more volume with the shape and atoms relaxed, at 0 K", "program": "dft", "known_error": "In our tests of r²SCAN on three strongly magnetic metals, the net moment's fall with pressure was within 12% of the measured one in two of them, but three times too small in YFe₂, and in 29 crystals whose d ln m/d ln V was 1 or more, another meta-GGA found no magnetic order in half, and typically differed by a factor of two in the rest."}, "notes": ["The remaining notes are on the crystal's structure and ground state.", "Without a U, r²SCAN can turn an insulating sulfide or selenide with moments into a metal, as r²SCAN did GaV₄S₈ in our tests, though most such metals had no gap in HSE06 either.", "r²SCAN can give a metal moments that are too large, or that the real one lacks, and can choose the wrong order."], "structure": {"cell": {"a": 12.39, "b": 3.44, "c": 5.863, "beta": 115.76}, "sites": [["Ni", "2a", 0, 0, 0], ["V", "4i", 0.2623, 0, 0.2965], ["S", "4i", 0.1158, 0, 0.4477], ["S", "4i", 0.3655, 0, 0.0216]], "relaxed_in": "r²SCAN", "starting_structure": "a calculated one from the Materials Project"}, "values": {"log_moment_slope_with_log_volume": 0.82, "hydrostatic_bulk_modulus_GPa": 80.9}, "ground_state": {"method": "r²SCAN", "program": "dft", "energy_above_hull_meV_per_atom": 10, "magnetic_order": "ferrimagnetic"}, "notes_on_the_results": {"notes": ["With 2% less and more volume (steps of 0.02 in ln V), and the shape and atoms relaxed, in the same magnetic order, the pressure changes by +1.68 and −1.55 GPa, which is a bulk modulus of 80.9 GPa. Each 1% of volume changes a by 0.41%, b by 0.31% and c by 0.27%, and the angles too.", "The integral of the spin density's size, which is 0.82 μB per atom, changes by −1.67% when squeezed and by +1.60% when stretched, so d ln m/d ln V is 0.82. The net moment doesn't change."]}, "run_times": {"this_property": ["r²SCAN relaxation in a fixed cell, 7 runs (7 atoms, 972 k-points, spin-polarised): from 18 s (1 step) to 51 s (5 steps) on 16 vCPUs (AMD EPYC), summing to 3.9 min."]}}